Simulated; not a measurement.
{"formula": "Bi2NiPtO6", "space_group": "R3", "property": "effective masses", "method": {"name": "r²SCAN+U without spin–orbit coupling or phonons, as the bare bands' conductivity masses, averaged over each edge's carriers at 300 K", "program": "The DFT code and BoltzTraP2 26.3.1", "known_error": "We have no test on magnets, whose masses depend strongly on the functional and the U."}, "notes": ["A carrier's mass is the harmonic mean over directions.", "The distance to the next band is the least at one k-point, among the states within 0.1 eV of the edge.", "The masses are averaged over magnetic domains.", "Spin–orbit coupling on its heavy atoms can change the masses markedly.", "The moments are held in their order, which a real crystal may have lost at 300 K. Another order, even of nearly the same energy, can halve or double a heavy mass.", "These masses can depend strongly on the U, and with the same U two codes differed by a quarter in one of our tests. Real carriers in such a crystal may hop as small polarons, which are left out.", "The remaining notes are on the crystal's structure and ground state.", "In our tests on oxides of divalent Mn or Ni, the gap in r²SCAN with a U was mostly too narrow, by up to 1.8 eV.", "r²SCAN+U can choose the wrong magnetic order, or give one to a crystal that really has none."], "structure": {"cell": {"a": 5.645, "c": 13.647}, "sites": [["Bi", "3a", 0, 0, 0], ["Bi", "3a", 0, 0, 0.4953], ["Ni", "3a", 0, 0, 0.2259], ["Pt", "3a", 0, 0, 0.7185], ["O", "9b", 0.097, 0.3536, 0.791], ["O", "9b", 0.0997, 0.7386, 0.2922]], "relaxed_in": "r²SCAN+U (U = 2.4 eV on Ni)", "starting_structure": "a calculated one from the Alexandria database"}, "values": {"electron_mass_mₑ": 0.68, "electron_masses_by_direction_mₑ": {"in the ab plane": 0.69, "along c": 0.67}, "electron_density_of_states_mass_mₑ": 1.4, "effective_density_of_conduction_states_at_300_K_per_cm3": 4.3e+19, "distance_to_the_next_conduction_band_of_its_spin_eV": 0.57, "hole_mass_mₑ": 2.6, "hole_masses_by_direction_mₑ": {"in the ab plane": 2.0, "along c": 7.1}, "hole_density_of_states_mass_mₑ": 5.5, "effective_density_of_valence_states_at_300_K_per_cm3": 3.2e+20, "distance_to_the_next_valence_band_of_its_spin_eV": 0.05}, "ground_state": {"method": "r²SCAN+U", "program": "dft", "energy_above_hull_meV_per_atom": 49, "magnetic_order": "antiferromagnetic"}, "notes_on_the_results": {"notes": ["The magnetic cell is twice as large as the crystal's primitive cell. That folds the bands, so the next band can be the same one, brought from another wavevector."]}, "run_times": {"this_property": ["r²SCAN+U single point with band energies, 5 runs (20 atoms, 200 k-points, spin-polarised): from 80 s (bands at 122 k-points) to 2.5 min (bands at 320 k-points) on 16 vCPUs (AMD EPYC), summing to 9.9 min.", "BoltzTraP2, band interpolation and Boltzmann transport (20 atoms, 12 bands, 653 irreducible k-points): 18 s on 4 vCPUs (AMD EPYC).", "Together these used 2.7 vCPU-hours."]}}